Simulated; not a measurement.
{"formula": "In2Ge2O7", "space_group": "C2/m", "property": "core-level shift in X-ray photoemission", "of": {"line": "O 1s", "reference": "IrO₂, in space group 136"}, "method": {"name": "r²SCAN without spin–orbit coupling, with a core electron taken out of one atom in a supercell of 55 atoms, and the valence electrons relaxed (ΔSCF). Our own script subtracts the reference crystal's result", "program": "VASP 6.6.1, with our DFT code and pydefect 0.10.1 for a charged supercell's images", "known_error": "In our tests on 16 lines of oxides with a gap, 11 shifts were 0.4 to 1.5 eV above the measured ones, by 1.1 on average, and the others, which were Ti's and those of the narrow-gap Bi₂O₂Se, were up to 0.8 below them."}, "notes": ["The hole leaves the supercell charged. The screening part includes a correction of +0.65 eV for its periodic images, with the electrons' permittivity of 3.5 to 3.7 that our DFT code gives in r²SCAN.", "Counted from the valence band's top, as the known error's measurements of such crystals are too, a shift tells as much of that top as of the atom's charge. Counted from the Fermi level, as most spectra are, the line would lie higher by up to that top's real distance from the conduction band. The top is r²SCAN's, whose error differs between kinds of state, so a small shift between two crystals with unlike tops may be the functional's.", "The sites of O are numbered as the structure lists them, and a value without a site is the mean over its atoms.", "A positive shift is a higher binding energy than the reference's. The initial-state part is from the level's depth in the ground state, and the screening part is positive where the hole is screened less well than in the reference. Satellites, vibrations and surfaces are left out.", "The level's depth is from the crystal's own cell, and the screening part from two runs of the supercell with the same settings, with the hole and without. There the hole's atom is a species of its own, and the others may have softer PAW files.", "The reference was calculated at its measured structure.", "The remaining notes are on the crystal's structure and ground state.", "The gap in r²SCAN is typically 20 to 30% too narrow, by our tests."], "structure": {"cell": {"a": 6.701, "b": 8.823, "c": 4.944, "beta": 102.48}, "sites": [["In", "4g", 0, 0.3072, 0], ["Ge", "4i", 0.2338, 0, 0.407], ["O", "2c", 0, 0, 0.5], ["O", "4i", 0.4087, 0, 0.7269], ["O", "8j", 0.2399, 0.1654, 0.2116]], "relaxed_in": "r²SCAN", "starting_structure": "a measured one from the Crystallography Open Database"}, "values": {"binding_energy_from_the_valence_band_top_eV": 528.39, "binding_energy_shift_eV": -1.61, "initial_state_part_eV": -3.53, "screening_part_eV": 1.92, "binding_energy_from_the_valence_band_top_by_site_eV": {"O1": 528.47, "O2": 528.37, "O3": 528.37}, "binding_energy_shift_by_site_eV": {"O1": -1.53, "O2": -1.63, "O3": -1.63}, "initial_state_part_by_site_eV": {"O1": -3.81, "O2": -3.51, "O3": -3.47}, "screening_part_by_site_eV": {"O1": 2.28, "O2": 1.88, "O3": 1.84}, "counted_from": "the valence band's top", "reference_counted_from": "the Fermi level"}, "ground_state": {"method": "r²SCAN", "program": "our DFT code", "energy_above_hull_meV_per_atom": 0, "magnetic_order": "none"}, "run_times": {"this_property": ["Our DFT code, r²SCAN DFPT permittivity and Born charges with their ground state (11 atoms, 144 k-points, 144-point k-mesh for the density and further k-points of its own for the field's response): 23 s on 16 vCPUs (AMD EPYC).", "pydefect, image-charge correction: 2 s on 4 vCPUs (Intel Xeon).", "Its runs, timed or not, include those on its reference."]}}